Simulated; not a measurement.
{"formula": "MgSc2SnO6", "space_group": "R3", "property": "Raman spectrum", "method": {"name": "harmonic modes at Γ, from force constants, Born charges and Raman tensors by perturbation theory in r²SCAN, with Placzek's formula for a powder's areas at 532 nm and 300 K, off resonance", "program": "The DFT code, with our own scripts for the modes, their symmetries and their areas", "known_error": "In our tests on 40 insulators, half of 110 measured Raman lines were met within 1.4%, and nine in ten within 7%; the line of largest area was the one that is measured strongest in 8 of 10 crystals (whose spectra we took from memory), and no efficiency was set against a measured one."}, "notes": ["Strongest means of largest area. Widths aren't calculated, and a narrow line may stand taller.", "Only a few kinds of bond are examined in naming a mode's motion, so it may also stretch others.", "Stability away from Γ wasn't calculated.", "The values leave out spin–orbit coupling.", "The remaining notes are on the crystal's structure and ground state.", "The gap in r²SCAN is typically 20 to 30% too narrow, by our tests."], "caution": "Some of these results are doubtful; see the notes after them.", "values": {"lines_allowed_by_symmetry": 18, "strongest_line_cm-1": 597, "strongest_line_percent_of_area": 17, "strongest_line_efficiency_1e-9_per_cm_per_sr": 62, "total_efficiency_1e-9_per_cm_per_sr": 360, "lines": [{"frequency_cm-1": 193, "symmetry": "A", "area_percent_of_strongest": 17, "kinetic_energy_and_motion": "Sc 48%, Sn 35%"}, {"frequency_cm-1": 235, "symmetry": "E", "area_percent_of_strongest": 17, "kinetic_energy_and_motion": "Sc 42%, Sn 41%"}, {"frequency_cm-1": 274, "symmetry": "E", "area_percent_of_strongest": 10, "kinetic_energy_and_motion": "O 58%, Sc 29%"}, {"frequency_cm-1": 275, "symmetry": "A", "area_percent_of_strongest": 17, "kinetic_energy_and_motion": "Sc 59%, Mg 31%"}, {"frequency_cm-1": 293, "symmetry": "A", "area_percent_of_strongest": 13, "kinetic_energy_and_motion": "O 70%, Mg 18%"}, {"frequency_cm-1": 296, "symmetry": "E", "area_percent_of_strongest": 38, "kinetic_energy_and_motion": "O 48%, Sc 44%"}, {"frequency_cm-1": 332, "symmetry": "E", "area_percent_of_strongest": 30, "kinetic_energy_and_motion": "O 58%, Mg 30%"}, {"frequency_cm-1": 345, "symmetry": "E", "area_percent_of_strongest": 24, "kinetic_energy_and_motion": "O 46%, Mg 31%, Sc 18%"}, {"frequency_cm-1": 364, "symmetry": "A", "area_percent_of_strongest": 4, "kinetic_energy_and_motion": "O 44%, Sc 27%, Mg 19%"}, {"frequency_cm-1": 406, "symmetry": "A", "area_percent_of_strongest": 5, "kinetic_energy_and_motion": "O 61%, Sc 27%; stretches Sc–O"}, {"frequency_cm-1": 426, "symmetry": "E", "area_percent_of_strongest": 52, "kinetic_energy_and_motion": "O 75%, Sc 16%; stretches Sc–O"}, {"frequency_cm-1": 443, "symmetry": "E", "area_percent_of_strongest": 28, "kinetic_energy_and_motion": "O 87%; stretches Sn–O and Sc–O"}, {"frequency_cm-1": 446, "symmetry": "A", "area_percent_of_strongest": 51, "kinetic_energy_and_motion": "O 95%; stretches Sc–O"}, {"frequency_cm-1": 508, "symmetry": "E", "area_percent_of_strongest": 57, "kinetic_energy_and_motion": "O 92%; stretches Sc–O"}, {"frequency_cm-1": 523, "symmetry": "A", "area_percent_of_strongest": 7, "kinetic_energy_and_motion": "O 95%; stretches Sn–O"}, {"frequency_cm-1": 592, "symmetry": "E", "area_percent_of_strongest": 49, "kinetic_energy_and_motion": "O 96%; stretches Sn–O and Sc–O"}, {"frequency_cm-1": 597, "symmetry": "A", "area_percent_of_strongest": 100, "kinetic_energy_and_motion": "O 99%; stretches Sn–O and Sc–O"}, {"frequency_cm-1": 650, "symmetry": "A", "area_percent_of_strongest": 68, "kinetic_energy_and_motion": "O 100%; stretches Sc–O"}], "optical_modes_by_where_symmetry_allows_them": {"Raman and infrared": "9A + 9E"}, "mean_electronic_permittivity": 3.99}, "structure": {"cell": {"a": 5.295, "c": 14.203}, "sites": [["Mg", "3a", 0, 0, 0], ["Sc", "3a", 0, 0, 0.2128], ["Sc", "3a", 0, 0, 0.7119], ["Sn", "3a", 0, 0, 0.5037], ["O", "9b", 0.0024, 0.704, 0.6043], ["O", "9b", 0.009, 0.3074, 0.1055]], "relaxed_in": "r²SCAN", "starting_structure": "a calculated one from the Alexandria database"}, "ground_state": {"method": "r²SCAN", "program": "dft", "energy_above_hull_meV_per_atom": 41, "magnetic_order": "none"}, "notes_on_the_results": {"notes": ["The line at 650 cm⁻¹ is 68% as strong as the strongest, so the calculation's error could make them change places.", "In the vibration at 597 cm⁻¹, with the largest move of an atom taken as 0.1 Å, the first-order changes of length include +0.05 to +0.08 Å for Sn–O (2.04 to 2.13 Å long, and changing most at 2.13), −0.07 to +0.07 Å for Sc–O (2.05 to 2.21 Å long, and changing most at 2.05) and −0.05 to −0.04 Å for Mg–O (2.06 to 2.19 Å long).", "For the three strongest lines, the sites with at least 15% of the kinetic energy are: O1 (68%) and O2 (31%) in the A line at 597 cm⁻¹; O2 (61%) and O1 (38%) in the A line at 650 cm⁻¹; O1 (65%) and O2 (27%) in the E line at 508 cm⁻¹. An element's sites are numbered in the structure's order.", "Polar modes are given at their transverse frequencies, with only the Raman area that is scattered within about 15 cm⁻¹ of those. Their longitudinal and oblique waves scatter at other frequencies, up to 718 cm⁻¹, and are left out of the lines, the total and the shares."]}, "run_times": {"this_property": ["r²SCAN DFPT Γ-point phonons, permittivity and Born charges with their ground state (10 atoms, 98 k-points, further k-points of its own for the field's response): 18 s on 16 vCPUs (Intel Xeon).", "r²SCAN DFPT Raman tensors and χ⁽²⁾ with their ground state (10 atoms, 3×3×3 k-mesh, 4×4×4 k-mesh for the density and further k-points of its own for the field's response): 38 s on 16 vCPUs (Intel Xeon).", "Together these used 15 vCPU-minutes."]}}